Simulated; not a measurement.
{"formula": "CsVH2Cl8", "space_group": "C2/m", "property": "band gap", "method": {"name": "HSE06, without phonons or spin–orbit coupling, but for the values that name the coupling", "program": "dft", "known_error": "We have no test on such crystals, and in our tests on other compounds of early transition metals HSE06 was usually wider than the measured gap, mostly an edge of absorption, by 0.4 to 1.0 eV."}, "notes": ["Coordinates of k are in the reciprocal axes of the conventional cell."], "values": {"band_gap_eV": 1.81, "gap_type": "indirect, but nearly direct", "valence_top_at": "Γ", "conduction_bottom_at": "zone-boundary point k = (1, 0, −0.5)", "least_direct_gap_eV": 1.83, "least_direct_gap_at": "zone-boundary point k = (0, 0, 0.5)", "band_gap_with_spin_orbit_eV": 1.81}, "structure": {"cell": {"a": 10.418, "b": 6.648, "c": 9.083, "beta": 105.57}, "sites": [["Cs", "2a", 0, 0, 0], ["V", "2c", 0, 0, 0.5], ["H", "4i", 0.2884, 0, 0.7642], ["Cl", "4i", 0.2224, 0, 0.521], ["Cl", "4i", 0.3266, 0, 0.9147], ["Cl", "8j", 0.0304, 0.2423, 0.6803]], "relaxed_in": "r²SCAN+rVV10", "starting_structure": "a calculated one from the Alexandria database"}, "ground_state": {"method": "r²SCAN+rVV10", "program": "dft", "energy_above_hull_meV_per_atom": 33, "band_gap_eV": 0.98, "magnetic_order": "none"}, "notes_on_the_results": {"notes": ["Spin–orbit coupling doesn't change the gap in r²SCAN on this structure, and so is taken not to change HSE06's.", "The remaining notes are on the crystal's structure and ground state.", "The crystal's relaxation began in space group P-1 with 12 atoms in the primitive cell, and ended within 0.03 Å of the higher symmetry of space group C2/m."]}, "run_times": {"this_property": ["HSE06 single point with band energies (12 atoms, 60 k-points, bands at 9 k-points): 25 s on 32 vCPUs (Intel Xeon).", "r²SCAN single point (12 atoms, 32 k-points): 5 s on 4 vCPUs (AMD EPYC).", "r²SCAN single point (12 atoms, 140 k-points): 12 s on 16 vCPUs (Intel Xeon).", "r²SCAN single point with band energies, 2 runs (12 atoms, 32 k-points): 8 s (bands at 155 k-points) and 10 s (bands at 91 k-points) on 16 vCPUs (Intel Xeon).", "r²SCAN single point with band energies (12 atoms, 32 k-points, bands at 15 k-points): 6 s on 4 vCPUs (AMD EPYC).", "r²SCAN+SOC single point with band energies (12 atoms, 32 k-points, with a search for the band edges over many further k-points): 17 s on 16 vCPUs (Intel Xeon).", "Together these used 27 vCPU-minutes.", "Of these, the runs added for a study of the band edges with spin–orbit coupling (methods run: r²SCAN, r²SCAN+SOC) used 13 vCPU-minutes.", "A calculation may also rest on runs that weren't added for it."]}}